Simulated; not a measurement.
{"material": "amorphous Si₅₆B₂₄Sr₂₀ oxide", "nominal_atomic_percent": {"B": 8.96, "O": 62.69, "Si": 20.9, "Sr": 7.46}, "how_its_cells_were_made": "The learned potential PET-MAD-S 1.6 cooled 6 melts of about 100 atoms (starting temperature 4100 to 4300 K) at 110 to 120 K/ps, with its pressure corrected to DFT's, to 45% of their starting temperature, and then to 300 K in a few ps. VASP, in r²SCAN+rVV10 without spin, then relaxed each glass's atoms and volume at 0 K. Springs kept the hot anions from pairing. So fast a quench leaves more disorder than a real glass has, and the composition may really crystallise or unmix.", "caution": "Some of these results are doubtful; see the notes after them.", "cells": 6, "density": {"method": "The volume that VASP's r²SCAN+rVV10 gave after the learned potential's quench.", "known_error": "It was 4% from the measured density (root mean square) in 45 oxide glasses and dense films.", "g_per_cm3": 2.74}, "thermal_conductivity": {"method": "Calculated by the harmonic theory of Allen and Feldman, in r²SCAN+rVV10 without spin, by our plane-wave PAW DFT code. That relaxed each cell's atoms again at its volume, to 0.003 eV/Å, and found its force constants by perturbation theory, at 500 eV and Γ. They were interpolated to 4×4×4 wavevectors, with the long-ranged forces of the Born charges. A mode's diffusivity sums its couplings to the others by the heat flux, and we gave that sum's delta function a Gaussian's standard deviation of 1.5 meV, which is four spacings of the lower half of the modes. The modes have Bose–Einstein statistics, and the structure is frozen at every temperature. Anharmonicity, the long free paths of sound waves, any electrons' heat and a film's interfaces are left out.", "known_error": "It usually reads low, and it failed its check on films. For about 55 bulk oxide glasses at room temperature, it gave a median 0.8 of the measured value, and 0.65 to 1.1 for eight in ten. About a quarter of those were measured as diffusivities, which we multiplied by our own heat capacities. For 19 oxide and nitride films the median was 0.8 too, but that range was 0.5 to 1.6, and it predicted the changes between one laboratory's films no better than assuming none. In–Zn and In–Ga–Zn oxides read 0.45 to 0.75, and no oxide of Hf or Zr could be checked. Other temperatures are nearly unchecked, and the cold values can be much lower still, as Si₃N₄'s was at 100 K.", "numerical_tests": "In tests on three to fourteen oxide cells each, other k-points, a higher cutoff or HSE06 moved the value at 300 K by under 2%. Twice the atoms moved Al₂O₃'s by 2%, and SiO₂'s by −1 ± 8%. VASP's force constants, with our own sum, agreed within 3% in two cells.", "cautions": ["Some of these results are doubtful; see the notes after them."], "at_300_k_w_per_m_k": 0.672, "its_standard_error_over_the_cells": 0.01, "by_cell_at_300_k_w_per_m_k": {"1": 0.693, "2": 0.648, "3": 0.612, "4": 0.678, "5": 0.693, "6": 0.707}, "thermal_diffusivity_at_300_k_mm2_per_s": 0.378, "by_temperature_w_per_m_k": {"100 K": 0.365, "150 K": 0.483, "200 K": 0.565, "250 K": 0.626, "300 K": 0.672, "400 K": 0.737, "500 K": 0.779, "600 K": 0.807}, "notes_on_the_results": {"cautions": ["In cell 2, some interpolated modes away from Γ are imaginary, and are left out."]}}, "minimum_thermal_conductivity": {"method": "Cahill and Pohl's formula, for comparison, with the speeds of sound from Voigt's averages of VASP's r²SCAN+rVV10 elastic constants. For those a learned potential proposed how the ions follow a strain.", "known_error": "For about 75 oxides and nitrides, the value at 300 K was a median 1.0 times the measured one, and 0.7 to 1.6 for eight in ten. Such cells' Young's moduli average about a fifth under the measured ones, so the speeds are probably a tenth low.", "longitudinal_and_transverse_speeds_km_per_s": [4.95, 2.83], "at_300_k_w_per_m_k": 0.91, "at_high_temperature_w_per_m_k": 1.0}, "thermodynamics": {"method": "Our harmonic sums over the same r²SCAN+rVV10 modes of our DFT code, at constant volume.", "known_error": "They weren't checked against measurements. They leave out anharmonicity, expansion, the glass transition and the configurational entropy.", "heat_capacity_j_per_g_k": {"100 K": 0.265, "150 K": 0.389, "200 K": 0.491, "250 K": 0.577, "300 K": 0.649, "400 K": 0.76, "500 K": 0.838, "600 K": 0.891}, "vibrational_entropy_at_300_k_j_per_k_and_mole_of_atoms": 16.0, "zero_point_energy_mev_per_atom": 102.0}, "vibrations": {"method": "Our sums over the same harmonic r²SCAN+rVV10 modes and Allen–Feldman diffusivities of our DFT code, with the cells pooled. A participation ratio is 1 where all atoms share a mode's energy equally.", "known_error": "They weren't checked against measurements. In four cells of various glasses, VASP's wavenumbers agreed within about 5 cm⁻¹ (root mean square). So small a cell describes the lowest band poorly, and overstates a localised mode's participation ratio.", "columns": ["per cent of the modes", "their mean diffusivity in mm²/s", "per cent of the conductivity at 300 K", "their mean participation ratio at Γ", "per cent of the infrared intensity at Γ, by the Born charges of every cell"], "by_wavenumber_per_cm": {"0 to 100": [8.8, 0.654, 24.9, 0.26, 0.4], "100 to 200": [14.0, 0.481, 28.1, 0.35, 1.7], "200 to 300": [11.3, 0.365, 16.0, 0.4, 1.9], "300 to 400": [10.7, 0.331, 12.2, 0.41, 3.2], "400 to 500": [10.6, 0.283, 9.0, 0.4, 8.0], "500 to 600": [5.8, 0.178, 2.6, 0.31, 2.9], "600 to 700": [6.0, 0.201, 2.5, 0.26, 3.2], "700 to 800": [6.1, 0.199, 2.0, 0.25, 4.6], "800 to 900": [4.1, 0.113, 0.6, 0.17, 6.1], "900 to 1000": [4.4, 0.081, 0.3, 0.11, 13.5], "1000 to 1100": [7.8, 0.19, 1.1, 0.19, 24.8], "1100 to 1200": [5.4, 0.217, 0.6, 0.16, 10.7], "1200 to 1300": [1.5, 0.11, 0.1, 0.06, 3.8], "1300 to 1400": [1.5, 0.087, 0.0, 0.05, 5.3], "1400 to 1500": [1.7, 0.124, 0.0, 0.04, 7.7], "1500 to 1600": [0.4, 0.053, 0.0, 0.02, 1.9], "2000 to 2100": [0.1, 0.016, 0.0, 0.02, 0.3]}}, "dielectric_response": {"method": "Perturbation theory in r²SCAN+rVV10 by our DFT code, on a shifted 2×2×2 mesh, with the ions' part from the harmonic modes at Γ. One soft mode can dominate that part in a cell, so these are medians over every cell.", "known_error": "These weren't themselves checked against measurements. In 356 oxide cells both constants were a median 2% above those of a method in VASP, whose static constant erred by about 25% against measured oxides. That one was 1.6 to 1.8 times too high for five of nine films with much La or Zr, and only 0.4 to 0.6 of the four highest measured constants, those of Nb₂O₅, SrTa₂O₆, LaLuO₃ and a bismuth borate.", "electronic_dielectric_constant": 2.37, "static_dielectric_constant": 5.99, "mean_born_charges_e": {"B": 2.16, "O": -1.66, "Si": 3.18, "Sr": 2.41}}, "notes_on_the_results": {"caution": ["In these cells, as last relaxed in r²SCAN+rVV10 by our DFT code, boron has only two neighbours within 2 Å at 1 of 54 sites. The learned potential's fast quench often leaves such atoms, which a real glass needn't have. In r²SCAN+rVV10, cells with them typically have a harmonic mode at 1,800 to 2,100 cm⁻¹, which cells without them lack."]}, "run_times": ["r²SCAN+rVV10 relaxation, perturbation theory with a field and Allen–Feldman sums in our DFT code, 6 runs (99 to 102 atoms): 391 to 484 s each on 16 vCPUs (AMD EPYC)."]}